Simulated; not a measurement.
{"formula": "Cu5GaP", "space_group": "P4/mmm", "property": "optical response and colour of a metal", "method": {"name": "r²SCAN", "program": "dft", "known_error": "In our tests on 21 metals, its reflectance near 633 nm missed the measured one by 4 percentage points in the median, but by 19 to 28 in copper, TiN and AuAl₂, and in an earlier test by 38 in VN."}, "notes": ["The spectrum is that of independent particles, without local fields or spin–orbit coupling. The free electrons' damping isn't calculated, but taken as 0.1 eV. The transitions between bands are smeared by 0.1 eV, and their lifetimes, which would smooth peaks and dips, are left out.", "A reflectance is a flat surface's at normal incidence, and the colour is that of its mirror reflection in daylight. They and ε are means over polarisations. The film is free-standing and has that mean ε, and the sunlight is AM1.5G. The sphere is far smaller than the wavelength, and a value for a range is a mean over photon energy. The dip is the lowest clear local minimum from 390 to 750 nm, and its place is only rough.", "r²SCAN puts the filled d bands of Cu too high, so any transitions from them begin too low, in a true metal by some tenths of an eV.", "The lowest plasmon is taken as the first energy at which ε₁ rises through zero with an ε₂ under 2, or under 5 if that zero is sharp. The strongest peak of energy loss can lie far higher. Over 8 eV ε₁ often grazes zero, so the plasmon can be many eV wide, and another zero could have counted. Its energy hasn't been tested against measurement."], "values": {"unscreened_plasma_energy_of_free_electrons_eV": 6.48, "least_unscreened_plasma_energy_over_polarisations_eV": 6.17, "polarisation_of_plasmon_and_onset": "none, as they are those of the mean ε", "lowest_plasmon_eV": 16.33, "interband_onset_eV": null, "reflectance_percent": {"450 nm": 41, "550 nm": 45, "633 nm": 51, "650 nm": 54}, "permittivity_at_633_nm": {"ε1": -4.3, "ε2": 10}, "dip_in_reflectance": {"wavelength_nm": 440, "reflectance_percent": 39}, "interband_ε2": {"0.5 eV": 46, "0.75 eV": 41, "1 eV": 27, "1.25 eV": 18, "1.5 eV": 12, "2 eV": 9.5, "3 eV": 11, "5 eV": 7.0}, "plasmonic_quality_−ε1/ε2_at_633_nm": 0.43, "colour_CIELAB": {"L*": 73, "a*": 2, "b*": 4, "C*": 5}, "sunlight_absorbed_by_an_opaque_piece_percent": 35, "daylight_through_a_10_nm_film_percent": 39, "width_of_hyperbolic_range_eV": 0.0, "absorption_of_a_small_sphere_in_water_um2_per_um3": {"400 to 700 nm": 22, "700 to 1350 nm": 5.4}, "mean_interband_ε2_from_800_to_2500_nm": 28}, "structure": {"cell": {"a": 3.821, "c": 6.102}, "sites": [["Cu", "1a", 0, 0, 0], ["Cu", "4i", 0, 0.5, 0.2809], ["Ga", "1c", 0.5, 0.5, 0], ["P", "1b", 0, 0, 0.5]], "relaxed_in": "r²SCAN", "starting_structure": "a calculated one from the Alexandria database"}, "ground_state": {"method": "r²SCAN", "program": "dft", "energy_above_hull_meV_per_atom": 72, "magnetic_order": "none"}, "notes_on_the_results": {"notes": ["The free electrons' plasma energy is 6.48 eV (6.6 across c and 6.2 along c). The mean ε₁ first rises through zero at 2.40 eV, but with an ε₂ of 11 that is too damped to count as a plasmon. The lowest zero that is sharp, or has little loss, is the plasmon at 16.33 eV.", "Up to 8 eV, the mean ε₂ of the transitions between bands has local peaks of 45 at 0.6 eV and 14 at 3.5 eV. It is already over 1 at 0.3 eV, the lowest energy that is looked at, so no onset is given. A clear window, in which it stays under 1 just above the plasmon, is looked for only where the plasmon lies under 5 eV.", "At 633 nm, by axis, ε is −2.0 + 7.3i across c and −9.0 + 15i along c. Depending on the polarisation, it reflects 44% across c and 63% along c, a contrast of 19 points.", "Between 0.5 and 5 eV, a small sphere of it in water absorbs with its most prominent peak at 2.76 eV, where its cross-section for each volume is 26 μm² per μm³ and ε is 0.88 + 9.5i for the polarisation that absorbs most. By 5 eV that cross-section has risen further, to 72. The sphere's plasmon needs ε₁ near −3.5 and a small ε₂.", "From 2.08 eV to 3.19 eV, ε₁ is negative for one polarisation and positive for another, and that is the widest of several such stretches. But to count as hyperbolic it has to be larger in size than ε₂ in both, and no such range is 0.05 eV wide. Within that stretch it comes nearest at 2.36 eV, where ε is 2.0 + 10i across c and −4.5 + 11i along c."]}, "run_times": {"this_property": ["r²SCAN single point with independent-particle optics (7 atoms, 640 k-points, 320-point k-mesh for the optics, 87 bands, k·p interpolation between the k-points): 45 s on 4 vCPUs (AMD EPYC)."]}}